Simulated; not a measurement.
{"material": "amorphous SiO₂/largely crystalline HfO₂ with an oxide layer of 75% Ta and 25% Al", "family": "dipole layers between amorphous silica and largely crystalline hafnia", "design": {"dopant": "Al", "codopant": "Ta", "share": 75}, "added_cations_1e14_per_cm2": {"Al": 1.81, "Ta": 5.44}, "method": "Learned potentials made this structure. NEP89 quenched the two films, and PET-MAD relaxed them, and then, with every mass set to 25 u, melted the middle of the stack at 5000 K, held it at 3200 K for 4.5 ps, cooled it to 1400 K in 9 ps and then to 100 K, and relaxed it. r²SCAN at 500 eV (PAW, Γ point, dipole correction) then relaxed it for up to 12 steps, towards 0.12 eV/Å. Atoms tagged 0 stayed where the potentials put them, and those tagged 2 moved as one body. The undoped stacks' and crystalline oxides' values were calculated beforehand in the DFT code, with the same PAW files. A threshold shift is the vacuum step of a blank, which is the same stack with a layer of HfO₂, less this stack's.", "check_against_measurements": "This method missed its check: for six elements, differences between mean shifts were 0.32 V off, where 0.25 was allowed and predicting no change gives 0.44. That supports a large change's direction, and not its size. The other quantities are unchecked. Measured with Al alone, in other stacks: +40 mV for each 10¹⁴/cm² (Suarez-Segovia et al., IEEE Electron Device Letters), and +0.12 V for 0.56 nm of its oxide (Zheng et al., IEEE Transactions on Electron Devices, 2022).", "limits": "There is no silicon channel, gate metal or fixed charge, and the layer was put at the interface by hand. The potentials have no explicit long-range electrostatics. PET-MAD's energies favour large dipoles more than r²SCAN's do, so it probably exaggerates differences between layers. The slab's free faces can set its gap. The melt's height is fixed by an assumed volume for each oxide, which the added thickness mostly repeats.", "note": "This is one small glass. Its step scatters from glass to glass by 0.6 to 1.2 V, depending on the layer, so only the mean of many is a prediction. A state's shares are as the DFT code divides it among the atoms, and another division would give other shares.", "zero_of_the_shifts": "The blank only adds HfO₂ to HfO₂, which should shift nothing, yet its vacuum step lies 0.26 ± 0.05 V from that of the stack with no layer, for an unknown cause. So the zero of these shifts is unsure by about that much, and those from the blank were mostly more negative than the measured ones.", "threshold_shift_of_all_cells_V": {"mean": 0.017, "standard_error": 0.079, "cells": 126, "mean_from_the_stack_with_no_layer": 0.278}, "left_out_of_the_mean_because": "the gap was under 0.2 eV", "r2SCAN": {"vacuum_step_hafnia_less_silica_eV": -3.963, "slab_gap_eV": 0.041, "highest_filled_state_shares": {"Si": 0.06, "O": 0.94, "Hf": 0.0, "Ta": 0.0, "Al": 0.0}, "lowest_empty_state_shares": {"Si": 0.0, "O": 0.36, "Hf": 0.13, "Ta": 0.51, "Al": 0.0}, "threshold_shift_V": 3.001, "largest_force_left_eV_per_angstrom": 0.321, "dopants": {"Al": {"effective_coordination_number": 3.42, "oxygen_bond_angstrom": 1.735, "share_of_its_oxygens_on_Si": 0.71, "share_of_its_oxygens_on_Hf": 0.29}, "Ta": {"effective_coordination_number": 5.02, "oxygen_bond_angstrom": 1.953, "share_of_its_oxygens_on_Si": 0.15, "share_of_its_oxygens_on_Hf": 0.7}}, "Si_O_Si_bridges": 42, "oxygens_on_one_Si": 12, "O_O_bonds": 0}, "structure_from_the_learned_potentials": {"cell_angstrom": [10.5, 10.5, 29.0], "elements": "Si O Si O O Si Si O Si O O O O Si O Si O O O O Si O Si O O Si Si Si O O O O Si O O Si O O O Si O O O Si O Si O O O O O O O Si Si O O O O O O O Si Si Si O Si O O Si O O Hf Hf Hf Hf Hf O O O Hf Hf O Hf Hf O O O O O O Hf O O O O O O Hf Hf O Hf O O O O O O Hf O O O Hf O Hf O Hf Hf O O O O O Hf O Hf O O O O O Hf Hf O Hf Hf O O O O O O O O Ta O O O O O Ta O O O O O O O Ta O Al O O O O Al Ta Ta Ta O", "tags": "11110010100100000000010111100001010100101010001010110011000111111111001122212222211122112112121211111212111212122212112122121212122112212111212211111111111111111111111111", "positions_angstrom": [[6.914, 4.718, 8.831], [2.878, 1.752, 11.885], [9.07, 0.022, 10.868], [3.322, 8.474, 14.419], [0.617, 8.298, 5.514], [5.634, 7.336, 8.194], [2.641, 3.144, 12.677], [6.863, 6.361, 8.644], [1.732, 8.184, 14.794], [8.092, 10.269, 7.59], [0.619, 5.64, 5.649], [4.924, 8.101, 9.415], [3.835, 1.949, 5.023], [0.667, 4.243, 6.479], [4.625, 6.351, 7.368], [8.202, 0.136, 5.995], [4.425, 3.103, 7.265], [7.179, 9.641, 5.184], [0.771, 4.534, 8.078], [8.822, 2.155, 8.224], [4.677, 1.736, 8.103], [5.605, 4.132, 9.473], [8.435, 2.931, 6.857], [1.117, 8.616, 10.293], [3.216, 4.491, 11.984], [2.778, 5.939, 11.365], [3.239, 0.788, 10.604], [1.352, 7.004, 6.11], [7.817, 1.752, 5.873], [5.42, 7.312, 5.022], [9.778, 3.491, 6.157], [10.238, 6.203, 9.888], [3.579, 0.453, 5.666], [8.294, 0.576, 14.198], [2.006, 3.444, 6.047], [4.698, 8.424, 10.967], [9.753, 10.49, 5.515], [1.272, 7.04, 7.743], [3.886, 7.136, 11.562], [5.799, 8.831, 5.588], [3.933, 9.874, 11.12], [2.869, 7.014, 5.561], [1.924, 0.45, 9.735], [7.788, 0.97, 8.638], [6.238, 1.427, 8.427], [0.658, 9.84, 6.011], [8.204, 4.538, 9.842], [2.009, 0.063, 5.457], [9.631, 4.694, 12.007], [0.725, 9.852, 7.62], [7.716, 0.633, 10.25], [8.859, 9.063, 11.571], [3.978, 0.544, 7.244], [3.627, 3.347, 5.869], [10.183, 4.122, 13.378], [9.876, 10.318, 9.522], [5.976, 8.555, 7.181], [4.214, 4.76, 5.27], [7.401, 4.099, 7.38], [1.471, 6.449, 12.163], [1.752, 9.33, 16.055], [4.082, 1.699, 9.606], [9.031, 5.526, 10.767], [1.028, 5.911, 8.904], [7.658, 8.076, 12.091], [1.073, 3.35, 13.041], [0.871, 9.851, 9.238], [8.101, 6.655, 11.491], [4.566, 9.791, 5.105], [4.319, 6.324, 5.766], [9.956, 0.921, 11.829], [2.364, 5.766, 9.804], [6.892, 4.41, 22.446], [9.479, 2.657, 23.545], [4.228, 9.66, 23.537], [5.542, 2.483, 19.762], [9.481, 9.657, 23.542], [8.332, 0.911, 23.97], [5.482, 6.158, 21.962], [2.761, 6.159, 22.157], [1.645, 4.41, 22.449], [5.38, 6.169, 19.866], [6.156, 4.335, 20.307], [0.06, 2.871, 19.813], [9.478, 6.156, 23.544], [5.523, 4.413, 23.921], [6.632, 7.847, 20.279], [9.07, 4.432, 20.071], [0.272, 7.912, 23.911], [10.196, 5.118, 14.624], [10.206, 3.84, 18.033], [1.645, 7.911, 22.441], [1.352, 7.822, 20.326], [8.331, 4.41, 23.973], [9.663, 9.484, 15.728], [0.272, 4.406, 23.919], [1.616, 6.744, 15.546], [9.563, 1.016, 19.782], [2.62, 8.09, 18.675], [0.261, 5.315, 16.481], [3.889, 9.864, 18.131], [6.894, 7.905, 22.443], [1.493, 9.792, 18.745], [2.758, 2.662, 22.161], [6.74, 0.878, 20.223], [7.72, 7.952, 16.523], [3.878, 5.572, 18.773], [0.234, 2.652, 21.963], [7.986, 0.648, 18.382], [8.013, 6.156, 22.151], [4.112, 7.962, 19.982], [5.479, 2.668, 21.961], [6.895, 0.91, 22.443], [2.758, 9.661, 22.149], [10.38, 9.524, 19.903], [5.521, 0.912, 23.91], [7.949, 2.178, 15.523], [5.303, 9.624, 19.869], [8.332, 7.903, 23.97], [9.352, 6.175, 17.975], [8.007, 2.662, 22.156], [3.082, 7.914, 23.968], [7.219, 2.695, 18.47], [4.229, 2.662, 23.547], [6.013, 2.461, 15.1], [1.642, 0.91, 22.443], [9.357, 7.743, 20.046], [3.082, 0.908, 23.968], [1.666, 1.455, 17.265], [0.23, 9.661, 21.957], [5.522, 7.91, 23.914], [7.937, 7.819, 18.506], [3.256, 5.647, 16.887], [3.081, 4.413, 23.978], [4.23, 6.161, 23.547], [0.136, 6.082, 19.783], [5.481, 9.656, 21.954], [6.882, 5.953, 18.436], [3.407, 2.965, 14.134], [6.671, 9.526, 18.459], [0.237, 6.155, 21.964], [1.287, 4.434, 20.329], [0.272, 0.905, 23.917], [8.004, 9.657, 22.161], [4.091, 9.349, 15.916], [9.454, 1.453, 16.902], [3.832, 7.662, 16.991], [4.207, 2.339, 18.069], [1.421, 6.476, 18.124], [4.65, 4.446, 16.245], [7.778, 9.3, 15.25], [5.762, 9.257, 15.26], [3.884, 0.742, 15.836], [7.802, 8.21, 13.708], [0.812, 8.596, 13.539], [8.229, 4.056, 16.437], [1.898, 4.27, 16.521], [6.159, 8.516, 11.696], [4.318, 2.654, 15.707], [0.609, 1.056, 14.559], [0.848, 8.023, 11.89], [7.252, 0.493, 16.481], [9.18, 2.889, 13.898], [9.197, 9.498, 18.286], [4.21, 0.89, 20.157], [9.748, 1.253, 13.451], [0.397, 0.342, 16.197], [2.837, 0.993, 18.651], [8.178, 4.465, 18.269], [1.665, 1.49, 20.084]]}, "structure_after_r2SCAN": {"cell_angstrom": [10.5, 10.5, 29.0], "elements": "Si O Si O O Si Si O Si O O O O Si O Si O O O O Si O Si O O Si Si Si O O O O Si O O Si O O O Si O O O Si O Si O O O O O O O Si Si O O O O O O O Si Si Si O Si O O Si O O Hf Hf Hf Hf Hf O O O Hf Hf O Hf Hf O O O O O O Hf O O O O O O Hf Hf O Hf O O O O O O Hf O O O Hf O Hf O Hf Hf O O O O O Hf O Hf O O O O O Hf Hf O Hf Hf O O O O O O O O Ta O O O O O Ta O O O O O O O Ta O Al O O O O Al Ta Ta Ta O", "tags": "11110010100100000000010111100001010100101010001010110011000111111111001122212222211122112112121211111212111212122212112122121212122112212111212211111111111111111111111111", "positions_angstrom": [[6.89, 4.707, 8.842], [2.892, 1.682, 11.892], [9.099, 0.042, 10.88], [3.403, 8.71, 14.187], [0.617, 8.298, 5.514], [5.634, 7.336, 8.194], [2.699, 3.094, 12.62], [6.863, 6.361, 8.644], [1.855, 8.234, 14.56], [8.092, 10.269, 7.59], [0.619, 5.64, 5.649], [4.883, 8.101, 9.39], [3.835, 1.949, 5.023], [0.667, 4.243, 6.479], [4.625, 6.351, 7.368], [8.202, 0.136, 5.995], [4.425, 3.103, 7.265], [7.179, 9.641, 5.184], [0.771, 4.534, 8.078], [8.822, 2.155, 8.224], [4.677, 1.736, 8.103], [5.629, 4.134, 9.538], [8.435, 2.931, 6.857], [1.238, 8.537, 10.208], [3.322, 4.416, 11.942], [2.871, 5.857, 11.31], [3.231, 0.744, 10.58], [1.352, 7.004, 6.11], [7.817, 1.752, 5.873], [5.42, 7.312, 5.022], [9.778, 3.491, 6.157], [10.318, 6.236, 9.943], [3.579, 0.453, 5.666], [8.281, 0.647, 14.103], [2.006, 3.444, 6.047], [4.684, 8.397, 10.937], [9.753, 10.49, 5.515], [1.272, 7.04, 7.743], [3.932, 7.082, 11.556], [5.799, 8.831, 5.588], [3.914, 9.834, 11.118], [2.869, 7.014, 5.561], [1.884, 0.437, 9.764], [7.788, 0.97, 8.638], [6.238, 1.427, 8.427], [0.658, 9.84, 6.011], [8.248, 4.579, 9.806], [2.009, 0.063, 5.457], [9.635, 4.724, 12.005], [0.725, 9.852, 7.62], [7.772, 0.677, 10.251], [8.798, 9.156, 11.669], [3.978, 0.544, 7.244], [3.627, 3.347, 5.869], [10.257, 4.123, 13.316], [9.889, 10.168, 9.574], [5.976, 8.555, 7.181], [4.214, 4.76, 5.27], [7.401, 4.099, 7.38], [1.569, 6.334, 12.151], [1.764, 9.347, 15.824], [4.069, 1.668, 9.606], [9.051, 5.55, 10.737], [1.063, 5.904, 8.887], [7.639, 8.104, 12.065], [1.129, 3.331, 12.975], [0.893, 9.801, 9.219], [8.165, 6.705, 11.491], [4.566, 9.791, 5.105], [4.319, 6.324, 5.766], [10.01, 0.954, 11.818], [2.412, 5.722, 9.769], [7.172, 4.435, 22.285], [9.759, 2.682, 23.384], [4.509, 9.684, 23.377], [5.75, 2.574, 19.612], [9.761, 9.681, 23.381], [8.612, 0.935, 23.809], [5.763, 6.183, 21.801], [3.041, 6.184, 21.996], [1.925, 4.435, 22.288], [5.712, 6.266, 19.704], [6.343, 4.404, 20.16], [0.488, 2.785, 19.468], [9.758, 6.18, 23.383], [5.803, 4.437, 23.76], [6.982, 7.855, 20.144], [9.443, 4.417, 19.821], [0.552, 7.937, 23.75], [10.38, 5.106, 14.583], [10.442, 3.887, 17.723], [1.925, 7.935, 22.28], [1.722, 7.828, 20.174], [8.611, 4.435, 23.812], [9.668, 9.643, 15.561], [0.552, 4.43, 23.758], [1.932, 6.763, 15.306], [9.79, 1.104, 19.673], [3.026, 7.99, 18.605], [0.601, 5.314, 16.354], [4.257, 9.853, 18.046], [7.174, 7.93, 22.282], [1.852, 9.704, 18.408], [3.038, 2.687, 22.0], [6.941, 0.954, 20.103], [7.793, 8.084, 16.446], [4.194, 5.954, 18.471], [0.514, 2.677, 21.802], [8.233, 0.75, 18.304], [8.293, 6.181, 21.99], [4.468, 8.022, 19.96], [5.759, 2.693, 21.801], [7.175, 0.935, 22.282], [3.038, 9.685, 21.989], [10.81, 9.688, 19.7], [5.801, 0.936, 23.749], [7.922, 2.22, 15.424], [5.592, 9.712, 19.734], [8.612, 7.927, 23.809], [9.655, 6.241, 17.773], [8.288, 2.686, 21.995], [3.362, 7.938, 23.807], [7.43, 2.77, 18.39], [4.509, 2.686, 23.386], [5.895, 2.322, 15.279], [1.923, 0.934, 22.282], [9.77, 7.863, 19.832], [3.362, 0.933, 23.808], [1.43, 1.656, 17.71], [0.511, 9.686, 21.796], [5.803, 7.935, 23.753], [8.3, 7.9, 18.372], [3.547, 5.837, 16.552], [3.361, 4.438, 23.817], [4.51, 6.185, 23.386], [0.434, 6.096, 19.605], [5.761, 9.68, 21.794], [7.226, 6.031, 18.328], [3.448, 2.916, 14.098], [7.07, 9.579, 18.46], [0.518, 6.18, 21.803], [1.603, 4.416, 20.116], [0.552, 0.93, 23.756], [8.285, 9.682, 22.0], [4.045, 9.551, 15.757], [9.49, 1.589, 16.764], [4.0, 7.858, 16.684], [4.319, 2.548, 18.027], [1.718, 6.476, 17.945], [4.913, 4.614, 15.996], [7.746, 9.416, 15.155], [5.73, 9.666, 15.141], [3.52, 0.932, 16.229], [7.687, 8.225, 13.706], [0.848, 8.539, 13.359], [8.243, 4.09, 16.286], [2.322, 4.274, 16.355], [6.142, 8.498, 11.66], [4.224, 2.84, 15.766], [0.661, 1.124, 14.629], [0.925, 7.866, 11.738], [7.361, 0.532, 16.467], [9.251, 2.917, 13.881], [9.599, 9.652, 18.087], [4.421, 0.952, 19.96], [9.828, 1.282, 13.441], [0.416, 0.336, 16.229], [3.101, 0.955, 18.447], [8.464, 4.511, 18.07], [1.874, 1.144, 20.086]]}, "run_times": ["melt and quench of 2 cells with the learned potential PET-MAD, 64 runs (170 atoms): 2,696 to 5,265 s each on 4 vCPUs (AMD EPYC, Intel Xeon).", "r²SCAN relaxation, 128 runs (170 atoms): 122 to 1,030 s each on 16 vCPUs (AMD EPYC, Intel Xeon).", "HSE06 single point, 4 runs (170 atoms): 577 to 1,175 s each on 16 vCPUs (Intel Xeon)."]}